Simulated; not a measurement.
{"formula": "Ba3MgTa2O9", "space_group": "P-3m1", "property": "formation and cohesive energy", "units": {"formation energy": "eV per atom", "cohesive energy": "eV per atom"}, "notes": ["The measured volume is a single paper's, mostly at room temperature, and other papers' can differ from it by 1 or 2%.", "These energies are for 0 K, without zero-point motion, and without spin–orbit coupling unless their method names it.", "The starting structure is a measured one from the Crystallography Open Database, with 15 atoms in the primitive cell.", "A method without structure_from relaxed the crystal itself. Its time sums all of its runs on this crystal, with any search of magnetic orders. A method with structure_from starts from that ground state, whose runs its time leaves out, and so does one with relaxed_again_from, which then relaxes the crystal by its own method. Runs on elements and free atoms, which many crystals share, are mostly left out too. Machines differ, so like runs' times can differ severalfold. K-points are counted before symmetry."], "calculated": {"the local density approximation": [{"method": "LDA", "program": "our DFT code", "notes": ["Its PAW files were made for PBE, and in tests two programs' LDA formation energies typically differed by 0.01 eV per atom, and by 0.02 in oxides."], "values": {"formation energy": -3.392}, "volume_above_measured_percent": -4.0, "vCPU_hours": 0.041, "longest_run": "Our DFT code, LDA relaxation (15 atoms, 4×4×4 k-mesh, 7 steps): 15 s on 4 vCPUs (AMD EPYC)"}], "GGAs": [{"method": "BLYP", "program": "our DFT code", "values": {"formation energy": -3.143}, "volume_above_measured_percent": 6.0, "vCPU_hours": 0.064, "longest_run": "Our DFT code, BLYP relaxation (15 atoms, 4×4×4 k-mesh, 8 steps): 31 s on 4 vCPUs (Intel Xeon)"}, {"method": "PBE", "program": "VASP 6.6.1", "values": {"formation energy": -3.012}, "volume_above_measured_percent": 2.7}, {"method": "PBE", "program": "our DFT code", "values": {"formation energy": -3.012}, "volume_above_measured_percent": 2.6, "vCPU_hours": 0.1, "longest_run": "Our DFT code, PBE relaxation (15 atoms, 4×4×4 k-mesh, 8 steps): 70 s on 4 vCPUs (AMD EPYC)"}, {"method": "PBEsol", "program": "our DFT code", "values": {"formation energy": -3.112}, "volume_above_measured_percent": -1.2, "vCPU_hours": 0.058, "longest_run": "Our DFT code, PBEsol relaxation (15 atoms, 4×4×4 k-mesh, 8 steps): 29 s on 4 vCPUs (Intel Xeon)"}, {"method": "PBEsol", "program": "VASP 6.6.1", "values": {"formation energy": -3.116}, "volume_above_measured_percent": -1.0}, {"method": "revPBE", "program": "our DFT code", "values": {"formation energy": -2.846}, "volume_above_measured_percent": 4.8, "vCPU_hours": 0.043, "longest_run": "Our DFT code, revPBE relaxation (15 atoms, 4×4×4 k-mesh, 7 steps): 16 s on 4 vCPUs (AMD EPYC)"}, {"method": "RPBE", "program": "our DFT code", "values": {"formation energy": -2.828}, "volume_above_measured_percent": 5.6, "vCPU_hours": 0.062, "longest_run": "Our DFT code, RPBE relaxation (15 atoms, 4×4×4 k-mesh, 8 steps): 22 s on 4 vCPUs (AMD EPYC)"}], "GGAs with dispersion forces": [{"method": "BEEF-vdW", "program": "VASP 6.6.1", "values": {"formation energy": -3.075}, "volume_above_measured_percent": 3.6}, {"method": "optB86b-vdW", "program": "VASP 6.6.1", "values": {"formation energy": -3.254}, "volume_above_measured_percent": 0.3}, {"method": "optB88-vdW", "program": "VASP 6.6.1", "values": {"formation energy": -3.344}, "volume_above_measured_percent": 1.3}, {"method": "PBE+D3", "program": "our DFT code", "values": {"formation energy": -3.103}, "volume_above_measured_percent": 0.4, "vCPU_hours": 0.054, "longest_run": "Our DFT code, PBE+D3 single point with band energies (15 atoms, 4×4×4 k-mesh, bands at 39 k-points): 18 s on 4 vCPUs (AMD EPYC)"}, {"method": "rev-vdW-DF2", "program": "VASP 6.6.1", "values": {"formation energy": -3.234}, "volume_above_measured_percent": 0.6}, {"method": "revPBE+D3", "program": "our DFT code", "values": {"formation energy": -3.02}, "volume_above_measured_percent": 0.7, "vCPU_hours": 0.044, "longest_run": "Our DFT code, revPBE+D3 relaxation (15 atoms, 4×4×4 k-mesh, 7 steps): 15 s on 4 vCPUs (AMD EPYC)"}, {"method": "rVV10", "program": "VASP 6.6.1", "values": {"formation energy": -3.255}, "volume_above_measured_percent": 3.3}, {"method": "vdW-DF-cx", "program": "VASP 6.6.1", "values": {"formation energy": -3.197}, "volume_above_measured_percent": -0.5}, {"method": "vdW-DF2", "program": "VASP 6.6.1", "values": {"formation energy": -3.378}, "volume_above_measured_percent": 7.5}, {"method": "vdW-DF3-opt2", "program": "VASP 6.6.1", "values": {"formation energy": -3.271}, "volume_above_measured_percent": 0.1}], "meta-GGAs": [{"method": "LAK", "program": "VASP 6.6.1", "values": {"formation energy": -3.334}, "volume_above_measured_percent": 2.5}, {"method": "MS2", "program": "VASP 6.6.1", "values": {"formation energy": -3.116}, "volume_above_measured_percent": -0.5}, {"method": "revTPSS", "program": "VASP 6.6.1", "notes": ["In our tests this functional took one or more elements, which it isn't run on, to energies that seem too low by over 0.1 eV per atom. A compound could do the same."], "values": {"formation energy": -3.077}, "volume_above_measured_percent": 0.3}, {"method": "r²SCAN", "program": "our DFT code", "values": {"formation energy": -3.311, "cohesive energy": 6.6}, "volume_above_measured_percent": 0.4, "vCPU_hours": 0.079, "longest_run": "Our DFT code, r²SCAN single point (15 atoms, 4×4×4 k-mesh, spin-polarised): 17 s on 4 vCPUs (AMD EPYC)"}, {"method": "r²SCAN", "program": "VASP 6.6.1", "values": {"formation energy": -3.32, "cohesive energy": 6.58}, "volume_above_measured_percent": 0.3}, {"method": "r²SCAN", "program": "ABINIT 10.8.3", "notes": ["With this program's PAW files, the formation energies of some oxides, nitrides and fluorides lay 0.04 to 0.07 eV per atom from another program's in tests."], "values": {"formation energy": -3.281}, "volume_above_measured_percent": 1.1}, {"method": "r²SCAN+D3", "program": "our DFT code", "values": {"formation energy": -3.358}, "volume_above_measured_percent": -0.6, "vCPU_hours": 0.072, "longest_run": "Our DFT code, r²SCAN+D3 relaxation (15 atoms, 4×4×4 k-mesh, 8 steps): 26 s on 4 vCPUs (AMD EPYC)"}, {"method": "r²SCAN+D4", "program": "our DFT code", "values": {"formation energy": -3.359}, "volume_above_measured_percent": -0.2, "vCPU_hours": 0.079, "longest_run": "Our DFT code, r²SCAN+D4 relaxation (15 atoms, 4×4×4 k-mesh, 8 steps): 32 s on 4 vCPUs (AMD EPYC)"}, {"method": "r²SCAN+rVV10", "program": "our DFT code", "values": {"formation energy": -3.382, "cohesive energy": 6.77}, "volume_above_measured_percent": -0.7, "vCPU_hours": 0.37, "longest_run": "Our DFT code, r²SCAN+rVV10 relaxation (15 atoms, 4×4×4 k-mesh, 7 steps): 66 s on 16 vCPUs (AMD EPYC)"}, {"method": "SCAN", "program": "VASP 6.6.1", "values": {"formation energy": -3.317}, "volume_above_measured_percent": -0.4}, {"method": "r²SCAN+rVV10, corrected for spin–orbit coupling", "program": "our DFT code", "structure_from": "r²SCAN+rVV10", "spin_orbit_shift_from": {"formation energy": "r²SCAN+rVV10+SOC in our DFT code"}, "values": {"formation energy": -3.38}, "vCPU_hours": 0.048, "longest_run": "Our DFT code, r²SCAN+rVV10+SOC single point with band energies (15 atoms, 36 k-points, bands at 9 k-points): 43 s on 4 vCPUs (AMD EPYC)"}, {"method": "r²SCAN, corrected for spin–orbit coupling", "program": "our DFT code", "structure_from": "r²SCAN", "spin_orbit_shift_from": {"formation energy": "r²SCAN+SOC in our DFT code"}, "values": {"formation energy": -3.309}, "vCPU_hours": 0.062, "longest_run": "Our DFT code, r²SCAN+SOC single point with band energies (15 atoms, 36 k-points, bands at 9 k-points): 14 s on 16 vCPUs (AMD EPYC)"}], "hybrid functionals": [{"method": "B3LYP", "program": "our DFT code", "values": {"formation energy": -3.286}, "volume_above_measured_percent": 3.0, "vCPU_hours": 0.63, "longest_run": "Our DFT code, B3LYP relaxation (15 atoms, 18 k-points, 7 steps): 1.7 min on 16 vCPUs (Intel Xeon)"}, {"method": "HSE06", "program": "our DFT code", "values": {"formation energy": -3.116}, "volume_above_measured_percent": 0.0, "vCPU_hours": 0.45, "longest_run": "Our DFT code, HSE06 relaxation (15 atoms, 18 k-points, 7 steps): 52 s on 16 vCPUs (AMD EPYC)"}, {"method": "HSE06", "program": "VASP 6.6.1", "values": {"formation energy": -3.117}, "volume_above_measured_percent": -0.1}, {"method": "HSE06+D3", "program": "our DFT code", "values": {"formation energy": -3.229}, "volume_above_measured_percent": -2.9, "vCPU_hours": 0.95, "longest_run": "Our DFT code, r²SCAN+rVV10 relaxation (15 atoms, 4×4×4 k-mesh, 7 steps): 66 s on 16 vCPUs (AMD EPYC)"}, {"method": "HSEsol", "program": "our DFT code", "values": {"formation energy": -3.216}, "volume_above_measured_percent": -2.5, "vCPU_hours": 0.48, "longest_run": "Our DFT code, HSEsol relaxation (15 atoms, 18 k-points, 6 steps): 73 s on 16 vCPUs (AMD EPYC)"}, {"method": "PBE0", "program": "our DFT code", "values": {"formation energy": -3.145}, "volume_above_measured_percent": 0.0, "vCPU_hours": 0.48, "longest_run": "Our DFT code, PBE0 relaxation (15 atoms, 18 k-points, 7 steps): 70 s on 16 vCPUs (AMD EPYC)"}, {"method": "r²SCAN0", "program": "our DFT code", "values": {"formation energy": -3.344}, "volume_above_measured_percent": -1.1, "vCPU_hours": 0.54, "longest_run": "Our DFT code, r²SCAN0 single point with band energies (15 atoms, 36 k-points, bands at 1 k-point): 53 s on 16 vCPUs (AMD EPYC)"}, {"method": "r²SCANh", "program": "our DFT code", "values": {"formation energy": -3.324}, "volume_above_measured_percent": -0.2, "vCPU_hours": 0.36, "longest_run": "Our DFT code, r²SCANh relaxation (15 atoms, 18 k-points, 5 steps): 46 s on 16 vCPUs (AMD EPYC)"}, {"method": "HSE06, corrected for spin–orbit coupling", "program": "our DFT code", "structure_from": "HSE06", "spin_orbit_shift_from": {"formation energy": "r²SCAN+SOC in our DFT code"}, "values": {"formation energy": -3.115}, "vCPU_hours": 0.34, "longest_run": "Our DFT code, HSE06+SOC single point (15 atoms, 18 k-points): 65 s on 16 vCPUs (AMD EPYC)"}]}, "without_a_value": [{"methods": ["AM05 in VASP"], "why": "It ran, and gave no value of this that we count. Its report says: Elemental O couldn't be calculated in AM05, so there is no formation energy."}, {"methods": ["r²SCAN-L in VASP"], "why": "Our set-up doesn't run it."}, {"methods": ["OFR2 in VASP"], "why": "Our set-up doesn't run it."}]}